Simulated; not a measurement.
{"formula": "Sr2RhO4", "space_group": "I4/mmm", "property": "dilute substitutional solute", "of": {"solute": "Co"}, "method": {"name": "r²SCAN supercell, relaxed in a fixed cell and corrected for its strain", "program": "dft", "known_error": "In pure non-magnetic metals, plain r²SCAN missed 22 measured heats of solution by 0.13 eV on average and up to 0.5, 32 changes of volume by 0.6 Å³ and up to 3.8, with transition metals' the worst, and 18 bindings with a vacancy by 0.07 eV and up to 0.2, and all three heats at saturation were 0.3 to 0.7 eV too high; no compound was checked; no magnet was checked in this functional."}, "notes": ["One atom of Co took the place of one of Rh or Sr or O in a ferromagnetic supercell of 63 atoms that repeats every 10.4 Å, and the atoms were relaxed in the fixed cell. Each of four unlike sites was calculated.", "An element's sites are numbered in the order in which the structure lists them.", "The remaining notes are on the crystal's structure and ground state.", "A real form can lie above another if it is made at high pressure or temperature. DFT can also misrank two forms, as r²SCAN puts rutile above anatase, and hcp Co above bcc.", "Without a U, r²SCAN can turn an insulating oxide or halide with moments into a metal.", "r²SCAN can give a metal moments that are too large, or that the real one lacks, and can choose the wrong order."], "caution": "Some of these results are doubtful; see the notes after them.", "structure": {"cell": {"a": 3.889, "c": 12.643}, "sites": [["Sr", "4e", 0, 0, 0.3545], ["Rh", "2a", 0, 0, 0], ["O", "4c", 0, 0.5, 0], ["O", "4e", 0, 0, 0.162]], "relaxed_in": "r²SCAN", "starting_structure": "a calculated one from the Materials Project"}, "values": {"replaces": "Rh", "heat_of_solution_from_its_element_eV": -2.13, "chemical_potential_of_the_replaced_atom_for_that_heat_from_its_element_eV": -1.28, "heat_of_solution_at_saturation_eV": 0.1, "change_of_volume_Å3_per_solute_atom": -2.4, "solute_moment_μB": 2.9}, "ground_state": {"method": "r²SCAN", "program": "dft", "energy_above_hull_meV_per_atom": 12, "magnetic_order": "ferromagnetic", "kind_of_order_is_decided_in_this_method": false}, "notes_on_the_results": {"notes": ["Those differ slightly, which adds to the error of any difference between the runs, and can by itself fail a check.", "Its heat of solution on Rh is −2.13 eV, counted from ferromagnetic fcc Co (space group Fm-3m, lower in r²SCAN than its usual form), so dissolving it gives off heat. By these energies the host can't form from its gas at 1000 K and 1 bar, so that is in the growth that needs the least of it, with a chemical potential, counted from the element at 0 K, of −1.28 eV for Rh, in equilibrium with solid Sr₄RhO₆ from the Materials Project and solid Sr₆Rh₅O₁₅ from the Materials Project. The heat would be 0.14 eV on Sr, 3.03 eV on O1 and 3.59 eV on O2. At saturation the heat on Rh is 0.10 eV, with chemical potentials, counted from the elements at 0 K, of −2.23 eV for Co and −1.28 eV for Rh, in equilibrium with solid Sr₄RhO₆ from the Materials Project, solid Sr₆Rh₅O₁₅ from the Materials Project and solid Sr₆Co₅O₁₅ from the Materials Project. The higher the heat at saturation, the less dissolves. r²SCAN puts the magnetic metal Co too low in energy beside many of its compounds, so a heat that is counted from it may be some tenths of an eV too high, above all where the solute loses its moment.", "With the Co on Rh, relaxing moves the nearest atoms: 6 O by between 0.08 Å inwards and 0.04 Å outwards. The Co stays on the site, and as nearest neighbours has 6 O at 1.95 to 1.99 Å. By the cell's stress and the host's bulk modulus, each atom of Co would shrink the crystal by 2.4 Å³, or 17% of a mean atom's volume. The solute is set against the supercell relaxed without it, which lies 0.07 eV under the undistorted crystal. The Co has a moment of 2.85 μB, along the host's. It changes the crystal's net moment by +3.42 μB.", "On Sr the Co would change the volume by −3.3 Å³, ends 0.67 Å off the site, has a moment of 2.74 μB along the host's, and has 4 O at 1.91 to 1.96 Å. On O1 it would change the volume by +11.0 Å³, ends 1.43 Å off the site, has a moment of 2.23 μB along the host's, and has 4 O at 1.92 to 2.19 Å.", "With the Co on O2, a check fails. One Sr lies 6.2 Å away, about as far as the supercell reaches, yet its bond to one O, which is 4.8 Å from the defect, goes from 2.68 to 2.97 Å. So the distortion may be that of the defect and its copies together, and a lone one's may differ. It changes the moments of atoms over 5.1 Å away by up to 0.4 μB, so the supercell has left the crystal's magnetic state. That bears only on a much dearer site's figure.", "No site between the atoms was calculated. Each cell was relaxed again after the Co had been pushed 0.3 Å off its place, so that no symmetry could hold it. That lowered the cell's energy by 0.08 eV for the lone Co on Rh, 0.45 eV for the lone Co on Sr, 3.38 eV for the lone Co on O1 and 2.52 eV for the lone Co on O2, and the results above are for those forms. A lower form may still have been missed. Zero-point motion and the entropy of vibrations are left out.", "The remaining notes are on the crystal's structure and ground state.", "The crystal lies 12 meV per atom above another structure of this formula, one from the Materials Project in space group I4_1/acd.", "The magnetic order is undecided, since the lowest states are too close to rank with confidence.", "The ground state leaves out spin–orbit coupling, which is strong on Rh, and can change or remove the moments, and with them the order and any gap."]}, "run_times": {"this_property": ["Choice of a supercell: 2 s on 16 vCPUs (AMD EPYC).", "r²SCAN single point, 29 runs (spin-polarised): from 6 s (7 atoms, 1,728 k-points) to 19 min (63 atoms, 192 k-points) on 16 vCPUs, summing to 2.2 h.", "r²SCAN relaxation in a fixed cell, 16 runs (63 atoms, 3×3×3 k-mesh, spin-polarised): from 24 s (5 steps) to 49 min (45 steps) on 16 vCPUs, summing to 98 min.", "r²SCAN relaxation in a fixed cell (63 atoms, 3×3×3 k-mesh, spin-polarised, 17 steps): 37 min on 16 vCPUs (Intel Xeon).", "r²SCAN single point, 3 runs (63 atoms, spin-polarised): from 75 s (3×3×3 k-mesh) to 8.1 min (192 k-points) on 16 vCPUs, summing to 13 min.", "Together these used 74 vCPU-hours.", "Its runs, timed or not, include those on the perfect crystal, but not any shared ones behind its elements' energies and its competing phases."]}}